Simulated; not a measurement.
{"step": "Ru(C6H6)(chd)* → Ru(C6H6)* + chd*", "covered_by": "O*, 12 in the cell, or 7.5 a nm²", "abbreviations": {"chd": "1,3-cyclohexadiene, C6H8", "C6H6": "benzene, C6H6"}, "face": "Ru(0001)", "about": "Part of a network of reactions for the thermal atomic layer deposition of Ru on itself. The slab was cut from the crystal at rev-vdW-DF2's lattice (a = 2.711, c = 4.276 Å), and is 6.4 Å thick, with its lowest 50% of atoms held. In rev-vdW-DF2's tests of this slab with Cl, CO and an adatom, a finer k-mesh than the energies' moved an energy of adsorption by up to 0.01 eV (0.5%), a wider cell (where the site was the same) by 0.01 eV (0.6%), and more held layers by 0.07 eV (3.3%), where the percentages are of those energies' mean size.", "method": "Plane-wave PAW DFT in our DFT code. rev-vdW-DF2 made the structures and vibrations, from starts that learned potentials proposed, and r²SCAN+rVV10, optB88-vdW and RPBE are single points on those structures. optB88-vdW is close kin to rev-vdW-DF2, so their agreement shows little. RPBE has no dispersion, so it binds large fragments too weakly, to the slab and to each other. A star marks what is adsorbed. Energies are electronic, with no zero-point energy unless they say so. PET-MAD ran with D3 dispersion. The slab is Ru100, with its lowest 50 atoms held, in a cell of 1.59 nm² by 27.5 Å, with a dipole correction. Its k-mesh is 2×2 shifted for structures and 3×3 shifted for energies, which are extrapolated from a Gaussian smearing of 0.2 eV. Each energy had a search for lower electronic states. rev-vdW-DF2's also tested for a magnet, and the other methods have spin only where it found one. In a bond or a structure the slab's atoms are marked (s) and the layer's (l), and z is from the slab's highest atom under the layer alone. Atoms count as bonded within 1.22 times the sum of their covalent radii plus 0.1 Å, and hollows of different stacking aren't told apart. Wavenumbers are with the slab held still, so by the reduced mass the stretch of a bond to one of its atoms is too low, by up to about half where that atom is much the lighter. The layer is held still too, so the stretch of a heavy atom's bond to one of its light atoms can be several times too low. The layer's copies are spectators, and whatever the equation names is added to them. Every structure has that same count, which stay whole on the slab but are arranged anew, and its energy is taken against the layer alone, as its own search arranged it, which needn't be the lowest way. What is added can squeeze the spectators into the rest of a small cell, which can cost more than on a wide face at this coverage. Only a metal atom that is added, bare or in a complex, may bond to spectators, and not if one of its ligands is their like. Any other bond to one counts as another species, and so as another step. Whether such a layer would form, or last at a process's temperature, isn't tested here. Each reactant and product is at its lowest found, in a cell of its own with the whole layer. But Ru(C6H6)(chd)* was sought by landing the free molecule, so a lower form may lie behind a barrier. A path may pass through such a form, and the values still count from the given one.", "the_layer_alone_in_rev-vdW-DF2": {"copies_by_their_bonds": {"O to 3 Ru": 12}}, "search": "The learned potential PET-MAD began 64 scans, tried tops in 48 further arrangements of the spectators, and refined the lowest. DFT tried 2 of its lowest paths, and a lower one may exist. Moves between sites, of the spectators too, are taken to be faster than the step.", "known_errors": ["Against 15 barriers of small molecules on Ru, Rh, Ir and NiAl, derived from measurements (three are those of functionals that match molecular beams, one of them RPBE), the mean absolute error was 0.41 eV (46% of the mean size) in rev-vdW-DF2, 0.50 (55%) in r²SCAN+rVV10, 0.35 (39%) in optB88-vdW and 0.16 (18%) in RPBE. On average rev-vdW-DF2 put the 7 from the gas 0.56 eV (77%) too low, the 5 splittings on the surface 0.29 eV (31%) too low and the 3 recombinations 0.28 eV (22%) too high. In rev-vdW-DF2, 29 differences between them of over 0.2 eV (0.87 on average) were 58% off, and 86% had the right sign. So rev-vdW-DF2 missed our pass mark (0.2 eV and 25%, with differences under 50% off and 85% right in sign). RPBE met it. Trends between faces are barely tested. No measured case had a halogen, a precursor or a large ligand, or was on Mo or a silicide.", "In all 26 whole reactions that were checked against tabulated enthalpies (of metal halides, carbonyls and RuO₄), all four methods put the way from the gaseous precursor to the film too far uphill, by a mean 1.6 to 1.9 eV a molecule (47% to 57% of the mean size). Their spread doesn't show this error, and how it's shared among the steps is unknown.", "That check is of clean faces. Among spectators only two values were checked, water's binding among O on Ru and CO's barrier to burning among O on Rh (with 0.44 of a layer, against the measured 0.5), and the mean absolute error was 0.18 eV (20% of the mean size) in rev-vdW-DF2, 0.33 (37%) in r²SCAN+rVV10, 0.18 (21%) in optB88-vdW and 0.27 (30%) in RPBE. These are too few for a pass.", "A lower arrangement may exist. A fragment that is no step's reactant has seldom had such a start.", "Of 161 random states and tops on covered faces, a search twice as long from another seed found one lower by over 0.1 eV for 29 (18%), by 1.12 eV at most, and only a higher one for 25. It found one for 1 of the 2 that had none.", "In 14 random cases with no spin in the narrower cells, VASP's r²SCAN+rVV10 gave the saddles' heights over their two ends within 0.008 eV of this program's on average (1.0% of their mean size), and 0.04 eV at worst."], "outcome": "The top is a saddle that was converged on DFT's forces, with a negative curvature along its mode. DFT relaxations from its two sides gave the structures before and after it. Those could stop at 0.05 eV/Å, so either may be a shelf and no true minimum.", "top_above_the_reactants_eV": {"covered": {"r²SCAN+rVV10": 3.7, "optB88-vdW": 3.39, "RPBE": 3.74}}, "top_above_the_free_molecule_eV": {"covered": {"r²SCAN+rVV10": 1.94, "optB88-vdW": 2.0, "RPBE": 4.37, "signs": "agree"}}, "rates": {"about": "By transition-state theory, at kT/h over the highest in free energy of the top and the two sides, with no tunnelling, diffusion or count of equivalent paths. Where two fragments meet, a constant is per site, and is to be multiplied by both coverages. The adsorbate's atoms vibrate harmonically on a rigid slab, with imaginary modes and those under 50 cm⁻¹ raised to that, which understates the entropy of what is loosely bound. They leave out the layer's own vibrations and the entropy of its arrangements. The products apart have no energy here, so no rise to them is counted.", "°C": [200, 300, 400], "forward": {"rev-vdW-DF2_zero_point_change_to_the_top_eV": -0.08, "rev-vdW-DF2_prefactor_over_the_top_at_300_°C_per_s": "6.3e+12", "log10_rate_constant_per_s": {"rev-vdW-DF2": [-25.2, -18.5, -13.8], "r²SCAN+rVV10": [-25.8, -19.0, -14.3], "optB88-vdW": [-22.4, -16.2, -11.9], "RPBE": [-26.2, -19.4, -14.5], "range": [3.8, 3.2, 2.6], "range_without_RPBE": [3.4, 2.8, 2.4]}}, "from_the_gas": {"about": "Of an ideal gas that is trapped at every collision, and then either leaves or takes this step, on 15 sites a nm². It assumes a free way to where the path begins, which may be a ready hole in the layer, so the real chance may be orders of magnitude lower.", "collisions_per_site_and_s_at_10_Pa": [5000.0, 4600.0, 4200.0], "log10_chance_per_collision_if_the_way_in_is_free": {"rev-vdW-DF2": [-28.2, -24.1, -21.1], "r²SCAN+rVV10": [-25.3, -21.6, -19.0], "optB88-vdW": [-26.0, -22.2, -19.5], "RPBE": [-51.1, -43.0, -37.2], "range": [25.8, 21.4, 18.2], "range_without_RPBE": [2.9, 2.5, 2.1]}}}, "in_rev-vdW-DF2": {"apart": {"Ru(C6H6)(chd)*": "C to 1 Ru (×3)"}, "along_the_path": {"before": {"eV_against_the_top_on_the_structures_mesh": -3.15, "parting_Ru1–C4_Å": 2.13, "bonded": "C to 1 Ru; H to 1 Ru"}, "top": {"eV_against_the_top_on_the_structures_mesh": 0.0, "parting_Ru1–C4_Å": 3.44, "bonded": "C to 1 Ru (×3)"}, "after": {"eV_against_the_top_on_the_structures_mesh": -0.25, "parting_Ru1–C4_Å": 5.1, "bonded": "C to 1 Ru (×3)"}}, "at_the_top": {"bonds_to_the_slab_Å": {"C2–Ru(s)": [2.42], "C14–Ru(s)": [2.24], "C26–Ru(s)": [2.23]}, "own_bonds_Å": {"C2–C4": 1.47, "C4–C6": 1.35, "C6–C8": 1.49, "C8–C11": 1.53, "C2–C14": 1.43, "C11–C14": 1.51, "Ru1–C16": 2.14, "Ru1–C18": 2.12, "C16–C18": 1.43, "Ru1–C20": 2.16, "C18–C20": 1.43, "Ru1–C22": 2.13, "C20–C22": 1.43, "Ru1–C24": 2.15, "C22–C24": 1.43, "Ru1–C26": 2.52, "C16–C26": 1.46, "C24–C26": 1.46}, "bader_charge_e": 0.36, "bader_charges_e": {"Ru1": 0.48, "C2": -0.16, "C4": -0.07, "C6": -0.01, "C8": 0.03, "C11": 0.05, "C14": -0.12, "C16": -0.07, "C18": -0.06, "C20": -0.05, "C22": -0.05, "C24": -0.07, "C26": -0.12}, "work_function_eV": {"the_layer_alone": 6.06, "with_it": 4.07}, "wavenumbers_cm-1": "41i 37 46 59 79 88 93 109 124 136 163 183 254 325 349 360 378 404 426 475 506 520 541 560 569 658 720 723 790 838 841 854 879 892 899 907 925 926 943 950 954 979 989 1006 1012 1065 1082 1109 1126 1133 1139 1153 1221 1257 1286 1294 1316 1333 1373 1381 1383 1400 1402 1420 1448 1453 1568 2634 2790 2869 2882 2959 2962 3010 3028 3044 3058 3075 3076 3079 3099", "to_the_nearest_spectators_Å": ["H15–O(l) 2.02", "H10–O(l) 2.20", "H25–O(l) 2.42"]}}, "notes": ["The clean face's top is no saddle.", "The two faces' tops are bound in unlike ways, so their difference includes a change of path.", "In RPBE the reactant lies above the free molecule at this structure, so barriers and rates from that state mean little there."], "run_times": ["a search for a fragment's layers with the learned potential PET-MAD (137 atoms): 3,325 s on 16 vCPUs (AMD EPYC).", "anneals by molecular dynamics, and relaxations with a learned potential, and not DFT (112 atoms): 113 s on one shared H100.", "relaxations with a learned potential, and not DFT (112 atoms): 1 s on one shared H100.", "rev-vdW-DF2 relaxation of a slab in our DFT code, 4 runs (112 atoms): 83 to 99 s each on 16 vCPUs (AMD EPYC).", "rev-vdW-DF2 single point on a slab in our DFT code, with a search for lower electronic states, 3 runs (112 atoms): 66 to 700 s each on 16 vCPUs (AMD EPYC).", "a search for a fragment's poses with the learned potential PET-MAD (127 atoms): 364 s on 16 vCPUs (AMD EPYC).", "a search for a step's saddles with the learned potential PET-MAD, 3 runs (127 to 139 atoms): 5,656 to 9,779 s each on 16 vCPUs (AMD EPYC).", "a search for a fragment's poses among spectators with the learned potential PET-MAD (139 atoms): 336 s on 16 vCPUs (AMD EPYC).", "rev-vdW-DF2 search for a saddle and its ends in our DFT code, with the learned potential PET-MAD choosing the steps (139 atoms): 8,328 s on 16 vCPUs (AMD EPYC).", "r²SCAN+rVV10 single point on a slab in our DFT code, with a search for lower electronic states, 2 runs (112 to 139 atoms): 411 to 1,121 s each on 16 vCPUs (AMD EPYC).", "optB88-vdW single point on a slab in our DFT code, with a search for lower electronic states, 2 runs (112 to 139 atoms): 93 to 386 s each on 16 vCPUs (AMD EPYC).", "RPBE single point on a slab in our DFT code, with a search for lower electronic states, 2 runs (112 to 139 atoms): 111 to 142 s each on 16 vCPUs (AMD EPYC).", "a run of our DFT code that needed more memory (139 atoms): 361 s on 16 vCPUs (AMD EPYC).", "rev-vdW-DF2 single point on a slab in our DFT code, with a search for lower electronic states (139 atoms): 1,052 s on 32 vCPUs (AMD EPYC).", "rev-vdW-DF2 force constants of an adsorbate by finite differences in our DFT code, 5 runs (139 atoms): 1,588 to 2,473 s each on 16 vCPUs (AMD EPYC)."]}